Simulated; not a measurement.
{"subject": "Segregation of C to the coincidence interface of Rh(111) with Si-terminated 3C-SiC(111)", "series": ["Guests at the coincidence interface of Rh(111) with Si-terminated 3C-SiC(111), in which the guest changes", "C at the interfaces of Rh (fcc), in which the other material or the faces that meet changes"], "method": "Plane-wave PAW r²SCAN, at a cutoff of 450 eV, with no spin–orbit coupling, zero-point energy or entropy. The periodic cell has 156 sites and one guest for every 0.75 nm² of the interface, 9.3 Å from its images. Its size is fixed, and its second interface, whose atoms are held, is 15.2 Å away across the Rh. The learned potential PET-MAD proposed forms at the interface from 49 starts. r²SCAN relaxed 7 of those forms, mostly the likeliest to be lowest. The perfect crystal, in a cell of 108 sites, was searched likewise. The starts had the guest both on sites and in holes, and an atom that it replaces goes to the perfect crystal. A guest beside a vacancy wasn't tried, and a large one may lie lower there. Nor was it tried on the sites of the SiC or inside that, where it may lie lower. Relaxations ran to 0.015 eV/Å, looser than the program's default, on 6 k-points with a Gaussian smearing of 0.25 eV. Each energy is a single point on 33 k-points, at a smearing of 0.15 eV, with a search for lower electronic states, extrapolated to no smearing. In those the program solves a few k-points and interpolates to the rest, which isn't its default, and the search's trials take a coarser mesh. The other cells' meshes are about as dense. The other methods are such single points on r²SCAN's lowest structures, scaled to their own volume of Rh: PBEsol (390 eV, lengths × 0.9943) and RPBE (390 eV, lengths × 1.0142). Neighbours are an element's atoms up to 1.25 times as far as its nearest. A segregation energy is a form's energy less that of the guest's lowest form in the perfect crystal, so a negative one means that the interface binds it. Whether the guest would dissolve or precipitate isn't tested.", "known_errors": "In our tests on 6 cases at interfaces, twice the area moved the lowest segregation energy by 0.04 eV on average (8% of the mean size, and at most 0.11 eV), and the change in the work of separation by 0.07 eV on average (8% of the mean size, and at most 0.18 eV). Harder searches on other potentials found a form over 0.05 eV lower, in the bulk or at the interface, in none of 20 random cases, and on the faces in 4 of 20. None of those tests had a compound wire or SiO2. ", "lab_check": "Too few measurements could be compared to pass or fail our segregation energies at interfaces. Against the only one, a loosely measured enthalpy at Al's interface with Al₂O₃, r²SCAN bound the guest too weakly, by 57% of the measured size.", "clean_interface": {"method": "r²SCAN", "surface_cells_of_wire_and_partner": [4, 3], "angle_between_their_shortest_lattice_vectors_deg": 30.0, "wire_strain_percent": 0, "partner_principal_strains_percent": [0.7, 0.7], "wire_thickness_A": 15.2, "partner_thickness_A": 10.2, "wire_atoms_in_a_full_layer": 12, "wire_atoms_added_at_the_interface": 0, "wires_outer_layers": [{"atoms": 12, "spacing_from_the_partners_first_layer_A": 2.18}], "pairs_across_the_interface": {"Rh-C": {"shortest_A": 2.6, "within_2.62_A": {"pairs_per_nm2": 4.0, "mean_A": 2.6}}, "Rh-Si": {"shortest_A": 2.37, "within_3.04_A": {"pairs_per_nm2": 24.0, "mean_A": 2.56}}}, "work_of_separation_J_m2": 4.39, "work_of_parting_one_layer_within_the_wire_J_m2": 3.78, "found_by": "learned potentials' searches over translations and the number of the wire's atoms, with the lowest forms relaxed in r²SCAN. The orientation and termination were chosen, and the interface was kept sharp."}, "in_the_perfect_crystal": [{"form": "interstitial", "r²SCAN": {"nearest_site_of_the_clean_cell_A": 1.9, "guest_to_neighbours_A": {"Rh": [2.0, 2.0, 2.0, 2.0, 2.0, 2.0]}, "guest_Voronoi_volume_A3": 8.0, "largest_move_of_the_host_A": 0.1, "guest_Bader_charge_e": -0.59}}, {"form": "off its site, with one Rh site left empty 1.9 Å away", "r²SCAN": {"site_without_the_guest": {"neighbours": "12 Rh at a mean 2.69 Å", "Voronoi_volume_A3": 13.7}, "guest_off_that_site_A": 1.86, "guest_to_neighbours_A": {"Rh": [1.96, 1.96, 1.96, 1.96, 2.0]}, "guest_Voronoi_volume_A3": 10.8, "largest_move_of_the_host_A": 0.08, "guest_Bader_charge_e": -0.52, "above_the_lowest_eV": 1.32}}], "at_the_interface": [{"form": "interstitial, 2.2 Å from the plane", "such_places_per_nm2": 4.0, "r²SCAN": {"nearest_site_of_the_clean_cell_A": 1.87, "guest_to_neighbours_A": {"Rh": [1.99, 1.99, 1.99, 2.01, 2.01, 2.01]}, "guest_Voronoi_volume_A3": 8.0, "largest_move_of_the_host_A": 0.13, "guest_Bader_charge_e": -0.59, "segregation_energy_eV": -0.39}}, {"form": "interstitial, 2.2 Å from the plane", "such_places_per_nm2": 11.99, "r²SCAN": {"nearest_site_of_the_clean_cell_A": 1.87, "guest_to_neighbours_A": {"Rh": [1.98, 1.98, 2.0, 2.02, 2.02, 2.07]}, "guest_Voronoi_volume_A3": 8.2, "largest_move_of_the_host_A": 0.19, "guest_Bader_charge_e": -0.6, "segregation_energy_eV": -0.33}}, {"form": "interstitial, 2.3 Å from the plane", "such_places_per_nm2": 4.0, "r²SCAN": {"nearest_site_of_the_clean_cell_A": 1.36, "guest_to_neighbours_A": {"Rh": [1.85, 1.92, 1.92, 1.92]}, "guest_Voronoi_volume_A3": 9.7, "largest_move_of_the_host_A": 0.49, "guest_Bader_charge_e": -0.42, "segregation_energy_eV": -0.11}}, {"form": "interstitial, 4.4 Å from the plane", "such_places_per_nm2": 11.99, "r²SCAN": {"nearest_site_of_the_clean_cell_A": 1.88, "guest_to_neighbours_A": {"Rh": [1.98, 1.99, 2.0, 2.0, 2.01, 2.02]}, "guest_Voronoi_volume_A3": 8.0, "largest_move_of_the_host_A": 0.12, "guest_Bader_charge_e": -0.59, "segregation_energy_eV": -0.05}}, {"form": "interstitial, 1.8 Å from the plane", "such_places_per_nm2": 4.0, "r²SCAN": {"nearest_site_of_the_clean_cell_A": 1.56, "guest_to_neighbours_A": {"Rh": [1.83, 1.88, 1.88, 1.88]}, "guest_Voronoi_volume_A3": 9.8, "largest_move_of_the_host_A": 0.27, "guest_Bader_charge_e": -0.39, "segregation_energy_eV": 0.58}}, {"form": "interstitial, 0.4 Å from the plane", "such_places_per_nm2": 11.99, "r²SCAN": {"nearest_site_of_the_clean_cell_A": 1.51, "guest_to_neighbours_A": {"Si": [1.83], "Rh": [1.86, 1.9, 1.93]}, "guest_Voronoi_volume_A3": 9.7, "largest_move_of_the_host_A": 0.36, "guest_Bader_charge_e": -1.0, "segregation_energy_eV": 0.59}}], "lowest_form": {"segregation_energy_eV": {"r²SCAN": -0.39, "PBEsol": -0.36, "RPBE": -0.36}, "agreement": "The methods agree on the sign. In r²SCAN, PBEsol and RPBE the interface binds the guest. They span 0.03 eV, or 8% of the largest."}, "cohesion": {"method": "The cell is parted between its two materials by 13 Å of vacuum, with a dipole correction, and relaxed. The change in the work of separation is the guest's energy on the faces less that in its lowest form at the interface (Rice and Wang's measure), so a positive one strengthens it and a negative one embrittles it. This is ideal brittle parting, with no plasticity, and it matters only as far as the guest gathers there. r²SCAN relaxed 4 of the potential's forms on the faces. The two materials stay joined at the cell's second interface.", "lab_check": "This sort missed its lab check, of the sign of a guest's effect on adhesion. With the guest in the lowest form that counted on either face, r²SCAN (in some cases r²SCAN+rVV10) had the right sign in 12 of 13 cases where it lowers a measured adhesion, and in 6 of 11 where it raises one (3 of 11 before we found values on oxides' faces unsound, and stopped counting them). With the guest kept on the wire's face those were 9 of 13 and 9 of 11. Most of the measurements are loose, and a bare face can be far more reactive than a real one.", "doubts": ["Some of these results are doubtful; see the notes after them."], "with_the_guest_on_the_face_of_the_wire": {"form": "added, 1.0 Å beyond the outermost plane of the face of Rh", "r²SCAN": {"guest_to_neighbours_A": {"Rh": [1.88, 1.88, 1.88]}, "largest_move_of_the_host_A": 0.11, "guest_Bader_charge_e": -0.42, "change_in_work_function_eV": 0.16, "segregation_energy_eV": -0.75}, "change_in_work_of_separation_eV_per_guest": {"r²SCAN": -0.36, "PBEsol": -0.3, "RPBE": -0.27}, "at_this_coverage": {"r²SCAN": {"J_m2": -0.08, "percent_of_the_clean_work": -1.8}}, "agreement": "The methods agree on the sign. In r²SCAN, PBEsol and RPBE it lowers the work of separation of the interface. They span 0.09 eV, or 25% of the largest."}, "with_the_guest_on_the_face_of_the_other_material": {"form": "added, 0.8 Å beyond the outermost plane of the face of SiC", "r²SCAN": {"guest_to_neighbours_A": {"C": [1.68], "Si": [1.93, 1.93, 1.93]}, "largest_move_of_the_host_A": 0.27, "guest_Bader_charge_e": -1.71, "change_in_work_function_eV": -1.14, "segregation_energy_eV": -0.39}, "change_in_work_of_separation_eV_per_guest": {"r²SCAN": 0.0, "PBEsol": -0.3, "RPBE": -0.02}, "at_this_coverage": {"r²SCAN": {"J_m2": 0.0, "percent_of_the_clean_work": 0.0}}, "agreement": "In PBEsol it lowers the work of this parting, which isn't the easiest. In r²SCAN and RPBE the value is within 0.05 eV of zero. They span 0.30 eV, or 100% of the largest."}, "notes_on_the_results": {"doubts": ["In r²SCAN, PBEsol and RPBE, on the faces, the cell without the guest is magnetic, and the guest can change its moments.", "The clean Rh parts more easily within itself, so this isn't where the joint would break, and its own atoms may also gain by staying on the other face."]}}, "structure": {"about": "The lowest form at the interface, relaxed in r²SCAN, in Å, from the guest outwards. The interface is normal to z.", "cell": [[8.062, 4.654, 0.0], [-8.062, 4.654, 0.0], [0.0, 0.0, 25.422]], "atoms": "C 0.00 0.00 0.00; Rh 0.00 -1.63 1.15; Rh -1.41 0.81 1.15; Rh 1.41 0.81 1.15; Rh 1.42 -0.81 -1.16; Rh -1.41 -0.82 -1.16; Rh -0.01 1.63 -1.17; Rh 0.00 -3.14 -1.19; Rh -2.72 1.57 -1.19; Rh 2.72 1.57 -1.19; Rh 0.00 0.00 -3.36; Rh 0.00 3.15 1.26; Rh -2.73 -1.58 1.27; Rh 2.73 -1.57 1.27; Si -0.91 1.50 3.31; Si 1.76 0.03 3.31; Si -0.85 -1.55 3.32; C 0.00 0.00 4.00; Rh 1.36 -3.86 1.04; Rh -4.02 0.76 1.04; Rh 2.67 3.11 1.04; Rh 4.04 0.78 1.03; Rh 2.68 -3.10 -1.12; Rh -4.02 -0.77 -1.12; Rh 1.34 3.87 -1.12; Rh 4.03 -0.78 -1.12; Rh -2.69 -3.10 -1.12; Rh -1.34 3.88 -1.12; Rh 1.33 -2.32 -3.34; Rh -2.68 0.01 -3.34; Rh 1.35 2.32 -3.34; Rh -1.34 -2.34 -3.34; Rh 2.70 0.00 -3.34; Rh -1.35 2.33 -3.34; Si 1.85 3.09 3.26; Si -3.61 0.05 3.26; Si 1.76 -3.16 3.26; C 0.00 3.10 3.83; C 2.69 -1.56 3.82; C -2.69 -1.55 3.82; C 2.69 1.55 3.98; C -2.69 1.55 3.98; C 0.00 -3.11 3.98; Rh 5.37 -1.55 1.03; Si 4.45 1.50 3.26; Rh 4.02 -2.33 -3.34; Rh -4.02 -2.31 -3.34; Rh 0.01 4.64 -3.34; Rh -1.35 0.77 -5.53; Rh 1.34 0.78 -5.53; Rh 0.00 -1.55 -5.53; Si 4.54 -1.56 3.26; Si 0.00 0.00 5.86; Rh -5.37 0.00 -3.32; Rh 5.37 0.00 -3.32; Rh 0.00 3.10 -5.52; Rh 2.69 -1.55 -5.52; Rh -2.69 -1.55 -5.52; Si 0.00 3.10 5.79; Si 2.69 -1.56 5.79; Si -2.69 -1.56 5.79; Si 2.69 1.55 5.84; Si -2.69 1.55 5.84; Si 0.00 -3.11 5.84; C 5.37 -0.01 3.96; C -5.38 -0.01 3.96; C 0.89 1.56 6.44; C -1.80 -0.02 6.44; C 0.91 -1.56 6.44; Rh 6.72 0.77 1.03; Rh -4.03 0.78 -5.52; Rh 4.03 0.77 -5.52; C -1.78 3.10 6.43; C 3.58 -0.02 6.43; C -1.80 -3.10 6.43; Si 7.14 0.04 3.26; Rh -5.37 -1.55 -5.52; Rh 5.37 -1.55 -5.52; Rh -1.34 -0.78 -7.72; Rh 1.34 -0.78 -7.72; Rh 0.00 1.55 -7.73; Si 5.37 -0.01 5.83; Si -5.38 -0.01 5.83; C -4.47 -1.55 6.43; C -4.49 1.55 6.43; Rh 2.69 1.55 -7.69; Rh -2.69 1.55 -7.69; Rh 0.00 -3.11 -7.69; Si 0.89 1.56 8.33; Si -1.80 -0.01 8.33; Si 0.90 -1.56 8.33; Rh -6.72 0.77 -5.52; Rh 6.71 0.77 -5.52; Rh 1.34 3.88 -7.72; Rh -1.35 3.88 -7.72; Rh 4.03 -0.78 -7.72; Rh -4.03 -0.78 -7.72; Si -1.78 3.10 8.32; Si 3.58 -0.01 8.32; Si -1.80 -3.10 8.32; C -0.90 1.53 8.94; C 1.78 0.01 8.94; C -0.88 -1.56 8.94; Rh -5.37 1.55 -7.72; Rh 5.37 1.55 -7.73; Si -4.47 -1.56 8.33; Si -4.48 1.55 8.33; C 1.81 3.10 8.94; C -3.59 0.01 8.94; C -7.17 -0.02 6.43; C 1.78 -3.12 8.94; Rh 0.00 0.00 -9.95; C 4.47 1.53 8.94; C 4.49 -1.56 8.94; Rh -1.35 2.31 -9.89; Rh 2.68 0.01 -9.89; Rh -1.33 -2.33 -9.89; Rh 1.36 2.32 -9.89; Rh 1.33 -2.34 -9.89; Rh -2.69 0.01 -9.89; Rh 4.02 2.31 -9.89; Rh -4.02 2.32 -9.89; Rh 0.00 -4.65 -9.89; Si -7.17 -0.01 8.33; Si -0.90 1.55 10.84; Si 1.79 -0.01 10.84; Si -0.90 -1.56 10.84; Rh 5.37 0.00 -9.95; Rh -5.38 0.00 -9.95; Si 1.79 3.10 10.84; Si -3.58 -0.01 10.84; Si 1.79 -3.10 10.84; C 7.16 0.01 8.94; C 0.00 0.00 11.46; C 0.00 3.10 11.33; C 2.69 -1.56 11.33; C -2.69 -1.56 11.33; Si 4.47 -1.56 10.84; Si 4.48 1.55 10.84; C 2.69 1.55 11.48; C -2.69 1.55 11.48; C 0.00 -3.11 11.48; Rh 1.34 0.76 -12.10; Rh -1.33 0.77 -12.10; Rh -0.01 -1.54 -12.10; Rh 0.00 3.10 -12.03; Rh 2.69 -1.56 -12.03; Rh -2.69 -1.56 -12.03; C 5.37 -0.01 11.46; C -5.38 -0.01 11.46; Rh -4.04 0.76 -12.10; Rh 4.05 0.77 -12.10; Si 7.17 -0.01 10.84; Rh 5.36 -1.54 -12.10; Rh -5.38 -1.54 -12.10; Rh -6.70 0.77 -12.10; Rh 6.71 0.76 -12.10"}, "run_times": ["relaxations with the learned potential PET-MAD, which propose the guest's sites, 3 runs (108 to 156 atoms): 63 to 212 s each on 16 vCPUs (AMD EPYC, Intel Xeon).", "r²SCAN relaxation, 13 runs (108 to 157 atoms): 100 to 513 s each on 8 vCPUs (AMD EPYC, Intel Xeon).", "r²SCAN single point, with a search for lower electronic states, in the DFT code, 7 runs (108 to 157 atoms): 33 to 193 s each on one H200.", "PBEsol stresses of the perfect crystal, for its lattice, in the DFT code (1 atoms): 6 s on 16 vCPUs (AMD EPYC).", "PBEsol single point, with a search for lower electronic states, in the DFT code (109 atoms): 24 s on one H100.", "PBEsol single point, with a search for lower electronic states, in the DFT code, 7 runs (108 to 157 atoms): 22 to 79 s each on one H200.", "RPBE stresses of the perfect crystal, for its lattice, in the DFT code (1 atoms): 5 s on 16 vCPUs (AMD EPYC).", "RPBE single point, with a search for lower electronic states, in the DFT code, 8 runs (108 to 157 atoms): 19 to 75 s each on one H200.", "r²SCAN single point, with a search for lower electronic states, in the DFT code, 7 runs (156 to 157 atoms): 702 to 1,659 s each on 16 vCPUs (AMD EPYC, Intel Xeon).", "r²SCAN relaxation, 3 runs (156 to 157 atoms): 37 to 44 s each on one H200.", "r²SCAN relaxation, 3 runs (157 atoms): 1,051 to 1,300 s each on 16 vCPUs (AMD EPYC)."]}